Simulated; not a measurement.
{"material": "amorphous SiO₂/largely crystalline HfO₂ with an oxide layer of 50% Ac and 50% Hg", "family": "dipole layers between amorphous silica and largely crystalline hafnia", "design": {"dopant": "Hg", "codopant": "Ac", "share": 50}, "added_cations_1e14_per_cm2": {"Ac": 3.63, "Hg": 3.63}, "method": "Learned potentials made this structure. NEP89 quenched the two films, and PET-MAD relaxed them, and then, with every mass set to 25 u, melted the middle of the stack at 5000 K, held it at 3200 K for 4.5 ps, cooled it to 1400 K in 9 ps and then to 100 K, and relaxed it. r²SCAN at 500 eV (PAW, Γ point, dipole correction) then relaxed it for up to 12 steps, towards 0.12 eV/Å. Atoms tagged 0 stayed where the potentials put them, and those tagged 2 moved as one body. The undoped stacks' and crystalline oxides' values were calculated beforehand in the DFT code, with the same PAW files. A threshold shift is the vacuum step of a blank, which is the same stack with a layer of HfO₂, less this stack's.", "check_against_measurements": "This method missed its check: for six elements, differences between mean shifts were 0.32 V off, where 0.25 was allowed and predicting no change gives 0.44. That supports a large change's direction, and not its size. The other quantities are unchecked. No measured shift was compared for Ac. No measured shift was compared for Hg.", "limits": "There is no silicon channel, gate metal or fixed charge, and the layer was put at the interface by hand. The potentials have no explicit long-range electrostatics. PET-MAD's energies favour large dipoles more than r²SCAN's do, so it probably exaggerates differences between layers. The slab's free faces can set its gap. The melt's height is fixed by an assumed volume for each oxide, which the added thickness mostly repeats.", "note": "This is one small glass. Its step scatters from glass to glass by 0.6 to 1.2 V, depending on the layer, so only the mean of many is a prediction. A state's shares are as the DFT code divides it among the atoms, and another division would give other shares.", "zero_of_the_shifts": "The blank only adds HfO₂ to HfO₂, which should shift nothing, yet its vacuum step lies 0.26 ± 0.05 V from that of the stack with no layer, for an unknown cause. So the zero of these shifts is unsure by about that much, and those from the blank were mostly more negative than the measured ones.", "left_out_of_the_mean_because": "the gap was under 0.2 eV", "r2SCAN": {"vacuum_step_hafnia_less_silica_eV": 0.05, "slab_gap_eV": 0.188, "highest_filled_state_shares": {"O": 0.95, "Si": 0.0, "Hf": 0.04, "Hg": 0.01, "Ac": 0.0}, "lowest_empty_state_shares": {"O": 0.46, "Si": 0.04, "Hf": 0.0, "Hg": 0.5, "Ac": 0.01}, "threshold_shift_V": -1.345, "largest_force_left_eV_per_angstrom": 0.48, "dopants": {"Ac": {"effective_coordination_number": 5.95, "oxygen_bond_angstrom": 2.558, "share_of_its_oxygens_on_Si": 0.5, "share_of_its_oxygens_on_Hf": 0.54}, "Hg": {"effective_coordination_number": 2.92, "oxygen_bond_angstrom": 2.162, "share_of_its_oxygens_on_Si": 0.93, "share_of_its_oxygens_on_Hf": 0.21}}, "Si_O_Si_bridges": 40, "oxygens_on_one_Si": 16, "O_O_bonds": 0}, "structure_from_the_learned_potentials": {"cell_angstrom": [10.5, 10.5, 29.0], "elements": "O O Si O O O O Si O O O Si O O O Si O Si Si O O O O O O O Si O Si Si O O O Si O O Si O Si O Si O O O O Si O O Si O Si O O O O Si O O Si O O Si Si O O Si Si O Si Si O O O O Hf O O O O O O O O O Hf Hf O Hf Hf O O Hf O Hf O O O Hf O Hf Hf O O O O O O Hf Hf O O O Hf Hf O O Hf O Hf O O Hf O O O Hf O O O O Hf Hf O Hf O O O Hf O O O O Hf Hf Hg Ac Ac Hg O Ac O O Ac O O O O Hg O Hg O O", "tags": "100010011000011001001011001001101010111110011001111100111000010011110011221211122212221211122112112121212221221112121211222212211112221121112121111111111111111111", "positions_angstrom": [[6.468, 9.32, 9.668], [10.329, 9.98, 5.299], [3.38, 1.358, 6.002], [6.757, 5.049, 8.196], [0.899, 9.645, 9.76], [6.169, 8.656, 5.499], [4.841, 9.188, 7.681], [0.195, 7.616, 16.868], [3.98, 8.742, 10.123], [3.032, 5.545, 5.074], [8.821, 7.913, 5.375], [7.364, 7.682, 6.043], [7.902, 3.769, 6.227], [7.794, 7.154, 10.209], [2.724, 2.378, 9.929], [0.332, 0.782, 6.118], [10.494, 8.426, 7.408], [4.015, 2.134, 9.011], [10.331, 9.633, 8.497], [9.469, 2.91, 8.223], [8.989, 4.902, 10.122], [4.723, 3.605, 8.824], [4.122, 6.622, 11.881], [2.035, 3.412, 12.336], [10.488, 4.592, 6.519], [1.016, 7.548, 5.108], [9.951, 3.752, 9.53], [3.54, 8.05, 5.737], [9.413, 3.357, 6.663], [3.66, 7.126, 10.425], [10.212, 2.362, 13.406], [0.295, 0.471, 7.721], [9.927, 2.638, 10.727], [10.304, 8.426, 5.777], [4.561, 6.244, 9.297], [1.853, 0.997, 5.682], [1.117, 10.02, 11.315], [10.48, 8.58, 15.537], [2.732, 2.238, 11.545], [6.372, 4.852, 10.651], [9.648, 1.759, 12.055], [9.912, 2.078, 5.795], [6.963, 6.157, 5.739], [8.031, 1.261, 12.376], [0.797, 4.516, 8.992], [3.625, 4.202, 5.84], [1.872, 6.428, 7.24], [2.094, 6.913, 10.193], [7.66, 8.381, 9.161], [4.843, 0.797, 9.563], [5.519, 4.956, 9.256], [10.233, 0.271, 11.823], [3.558, 1.579, 7.609], [3.666, 2.724, 5.151], [6.274, 0.352, 14.178], [4.96, 9.663, 9.241], [2.188, 0.681, 18.096], [4.324, 0.111, 5.535], [2.386, 6.914, 5.756], [5.187, 4.408, 6.208], [7.48, 7.823, 7.642], [7.408, 5.066, 13.915], [4.714, 9.126, 6.08], [2.556, 3.998, 7.064], [1.326, 8.902, 12.43], [7.781, 5.676, 10.871], [7.774, 0.016, 13.649], [4.262, 2.562, 12.066], [6.7, 4.818, 6.585], [1.29, 4.928, 7.476], [7.988, 5.688, 12.474], [8.892, 9.439, 9.165], [6.496, 5.852, 23.861], [1.246, 8.606, 22.101], [2.433, 2.124, 16.747], [1.238, 5.879, 21.91], [6.89, 4.975, 17.165], [3.302, 7.482, 19.66], [2.856, 3.832, 15.478], [4.75, 8.608, 22.089], [4.749, 0.633, 21.904], [6.497, 0.602, 23.857], [7.965, 2.977, 18.507], [2.994, 5.854, 23.855], [9.999, 9.726, 22.398], [8.244, 1.889, 23.494], [2.371, 2.196, 20.098], [8.245, 7.138, 23.491], [1.054, 0.544, 19.745], [9.209, 7.152, 17.349], [6.256, 4.707, 20.02], [4.746, 1.891, 23.488], [4.745, 3.357, 22.099], [5.942, 3.416, 18.22], [7.935, 0.103, 18.085], [9.996, 8.291, 23.926], [6.26, 2.0, 16.535], [6.501, 9.247, 18.436], [6.494, 8.294, 23.913], [4.64, 6.078, 19.815], [4.746, 7.143, 23.483], [2.869, 9.986, 20.312], [6.494, 3.044, 23.922], [6.09, 8.74, 16.391], [1.242, 3.354, 22.098], [9.993, 5.849, 23.861], [8.252, 8.603, 22.101], [1.385, 7.826, 19.795], [9.991, 4.473, 22.391], [9.993, 3.042, 23.919], [4.914, 10.373, 18.048], [10.424, 9.396, 20.261], [7.952, 1.24, 19.722], [2.993, 4.474, 22.391], [0.781, 6.075, 19.202], [2.999, 8.293, 23.912], [4.051, 1.086, 19.559], [9.999, 0.601, 23.87], [5.314, 0.352, 15.993], [6.663, 9.902, 20.29], [2.994, 3.043, 23.918], [2.999, 9.726, 22.387], [8.252, 0.628, 21.913], [4.747, 5.878, 21.906], [9.98, 4.249, 20.358], [1.244, 1.89, 23.49], [3.0, 0.602, 23.855], [8.854, 0.397, 14.785], [4.098, 2.519, 18.011], [4.421, 5.299, 17.932], [2.695, 5.312, 16.738], [6.496, 4.475, 22.393], [8.242, 3.35, 22.098], [1.243, 7.14, 23.49], [9.937, 1.626, 19.609], [5.958, 1.943, 19.714], [8.243, 5.878, 21.909], [1.348, 4.02, 19.733], [1.591, 3.816, 17.774], [6.171, 7.226, 18.682], [1.242, 0.631, 21.909], [0.6, 1.716, 16.053], [6.503, 9.726, 22.388], [5.822, 6.592, 16.575], [0.077, 4.694, 13.436], [8.503, 5.634, 19.149], [3.88, 4.824, 13.36], [8.568, 7.884, 14.787], [4.13, 6.287, 15.574], [8.755, 2.4, 16.186], [1.128, 6.392, 16.305], [1.041, 8.484, 17.952], [0.865, 0.014, 14.443], [8.628, 4.302, 14.649], [6.145, 4.121, 13.656], [8.0, 9.076, 13.037], [2.219, 0.694, 11.778], [1.102, 6.584, 12.029], [3.457, 0.806, 15.488], [6.142, 1.994, 12.083], [3.116, 4.757, 20.31], [6.94, 6.389, 14.797]]}, "structure_after_r2SCAN": {"cell_angstrom": [10.5, 10.5, 29.0], "elements": "O O Si O O O O Si O O O Si O O O Si O Si Si O O O O O O O Si O Si Si O O O Si O O Si O Si O Si O O O O Si O O Si O Si O O O O Si O O Si O O Si Si O O Si Si O Si Si O O O O Hf O O O O O O O O O Hf Hf O Hf Hf O O Hf O Hf O O O Hf O Hf Hf O O O O O O Hf Hf O O O Hf Hf O O Hf O Hf O O Hf O O O Hf O O O O Hf Hf O Hf O O O Hf O O O O Hf Hf Hg Ac Ac Hg O Ac O O Ac O O O O Hg O Hg O O", "tags": "100010011000011001001011001001101010111110011001111100111000010011110011221211122212221211122112112121212221221112121211222212211112221121112121111111111111111111", "positions_angstrom": [[6.445, 9.32, 9.673], [10.329, 9.98, 5.299], [3.38, 1.358, 6.002], [6.757, 5.049, 8.196], [0.985, 9.625, 9.684], [6.169, 8.656, 5.499], [4.841, 9.188, 7.681], [0.553, 7.562, 16.544], [3.932, 8.702, 10.088], [3.032, 5.545, 5.074], [8.821, 7.913, 5.375], [7.364, 7.682, 6.043], [7.902, 3.769, 6.227], [7.841, 7.182, 10.144], [2.752, 2.478, 9.959], [0.332, 0.782, 6.118], [10.494, 8.426, 7.408], [4.009, 2.138, 9.015], [10.331, 9.633, 8.497], [9.469, 2.91, 8.223], [8.996, 4.887, 9.984], [4.723, 3.605, 8.824], [4.092, 6.669, 11.912], [2.09, 3.694, 12.277], [10.488, 4.592, 6.519], [1.016, 7.548, 5.108], [9.98, 3.723, 9.509], [3.54, 8.05, 5.737], [9.413, 3.357, 6.663], [3.665, 7.087, 10.418], [10.143, 2.239, 13.288], [0.295, 0.471, 7.721], [9.949, 2.606, 10.705], [10.304, 8.426, 5.777], [4.571, 6.233, 9.297], [1.853, 0.997, 5.682], [1.211, 10.074, 11.217], [11.021, 8.491, 15.208], [2.762, 2.38, 11.575], [6.4, 4.921, 10.668], [9.602, 1.6, 11.942], [9.912, 2.078, 5.795], [6.963, 6.157, 5.739], [8.055, 0.992, 12.208], [0.835, 4.472, 8.988], [3.625, 4.202, 5.84], [1.872, 6.428, 7.24], [2.092, 6.752, 10.162], [7.658, 8.42, 9.138], [4.779, 0.773, 9.584], [5.536, 4.948, 9.264], [10.268, 0.153, 11.694], [3.558, 1.579, 7.609], [3.666, 2.724, 5.151], [6.409, 0.194, 14.028], [4.931, 9.646, 9.24], [2.329, 0.593, 17.758], [4.324, 0.111, 5.535], [2.386, 6.914, 5.756], [5.187, 4.408, 6.208], [7.48, 7.823, 7.642], [7.848, 5.072, 13.734], [4.714, 9.126, 6.08], [2.556, 3.998, 7.064], [1.615, 8.946, 12.271], [7.861, 5.704, 10.769], [7.929, -0.172, 13.577], [4.264, 2.619, 12.153], [6.7, 4.818, 6.585], [1.29, 4.928, 7.476], [8.298, 5.764, 12.31], [8.888, 9.483, 9.16], [6.804, 5.812, 23.624], [1.554, 8.566, 21.863], [2.724, 2.124, 16.593], [1.546, 5.838, 21.672], [7.223, 4.9, 16.917], [3.562, 7.39, 19.398], [3.256, 3.874, 15.275], [5.058, 8.568, 21.852], [5.056, 0.593, 21.667], [6.804, 0.562, 23.619], [8.274, 2.949, 18.302], [3.302, 5.814, 23.618], [10.307, 9.686, 22.161], [8.552, 1.849, 23.256], [2.703, 2.099, 19.832], [8.553, 7.098, 23.254], [1.372, 0.454, 19.495], [9.454, 7.248, 16.922], [6.549, 4.652, 19.791], [5.054, 1.851, 23.25], [5.053, 3.317, 21.861], [6.224, 3.372, 18.044], [8.246, 0.104, 17.851], [10.304, 8.251, 23.688], [6.518, 1.993, 16.293], [6.854, 9.207, 18.227], [6.802, 8.253, 23.676], [4.928, 6.023, 19.614], [5.054, 7.103, 23.245], [3.205, 9.943, 20.06], [6.802, 3.003, 23.685], [6.401, 8.65, 16.204], [1.55, 3.314, 21.861], [10.301, 5.809, 23.624], [8.56, 8.563, 21.863], [1.646, 7.702, 19.593], [10.299, 4.433, 22.154], [10.3, 3.001, 23.681], [5.232, 10.302, 17.875], [10.728, 9.326, 20.005], [8.31, 1.22, 19.512], [3.3, 4.434, 22.154], [1.011, 5.992, 18.941], [3.307, 8.252, 23.675], [4.43, 1.014, 19.44], [10.307, 0.56, 23.633], [5.528, 0.356, 15.878], [6.973, 9.856, 20.057], [3.301, 3.002, 23.681], [3.307, 9.685, 22.15], [8.559, 0.587, 21.676], [5.055, 5.838, 21.668], [10.263, 4.181, 20.133], [1.552, 1.849, 23.253], [3.308, 0.561, 23.618], [9.009, 0.306, 14.67], [4.416, 2.408, 17.827], [4.773, 5.215, 17.708], [2.968, 5.292, 16.579], [6.804, 4.434, 22.155], [8.55, 3.31, 21.861], [1.551, 7.1, 23.252], [10.299, 1.613, 19.375], [6.312, 1.905, 19.521], [8.551, 5.837, 21.672], [1.628, 3.901, 19.549], [1.96, 3.791, 17.597], [6.474, 7.176, 18.49], [1.549, 0.591, 21.672], [0.899, 1.911, 15.756], [6.81, 9.686, 22.15], [6.078, 6.521, 16.45], [0.458, 4.302, 13.31], [8.786, 5.575, 18.932], [4.576, 4.944, 13.438], [8.615, 8.003, 15.069], [4.347, 6.362, 15.452], [8.993, 2.406, 15.996], [1.329, 6.211, 16.042], [1.356, 8.326, 17.72], [1.157, 0.027, 14.365], [9.3, 4.752, 14.474], [6.887, 3.816, 13.49], [8.151, 8.813, 13.14], [2.166, 0.86, 11.776], [1.246, 6.804, 12.115], [3.717, 0.83, 15.288], [6.099, 1.773, 12.204], [3.398, 4.698, 20.065], [6.938, 6.15, 14.534]]}, "run_times": ["melt and quench of 2 cells with the learned potential PET-MAD, 64 runs (162 atoms): 2,187 to 12,971 s each on 4 vCPUs (AMD EPYC, Intel Xeon).", "r²SCAN relaxation, 117 runs (162 atoms): 395 to 4,771 s each on 16 vCPUs (AMD EPYC, Intel Xeon).", "HSE06 single point (162 atoms): 1,364 s on 16 vCPUs (AMD EPYC)."]}